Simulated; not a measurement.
{"formula": "Ti3NbIn", "space_group": "Cmcm", "property": "orbital make-up of the electronic states", "method": {"name": "r²SCAN, with Löwdin's projections of the states", "program": "our DFT code", "known_error": "In our tests on 61 crystals, our DFT code and VASP agreed within 0.05 eV on a centre and 1 point on a share nine times in ten, but another choice of orbitals often changes a share by 10 to 60% of itself, and typically moves a centre by 0.1 eV, or by 0.3 for an early metal's d and 0.7 for a metal's p."}, "notes": ["Our DFT code projects the states on free atoms' orbitals, made orthogonal by Löwdin's method, and our own script averages over energy, so counts and shares are approximate.", "A shell's centre is the mean energy of the middle 80% of its filled states, over all its element's atoms, and its marks are the means around their 10% and 90% points. Its count includes its share of the bonds, so a formally empty shell has one too.", "Energies are from the Fermi level, and states are counted down to −17 eV. A shell may have gaps between its marks, so its centre is a mean and needn't be a level. Weight in a distant band can pull a mark far out, and the centre too.", "Densities of states are of both spins, and are converged to about 5%, except beside narrow peaks and in dips. Those at the Fermi level are averaged over about 0.1 eV, so beside a steep edge they take in its tail.", "The rest of the states lies in shells that aren't named, such as most elements' outer s, or in no orbital, as between the atoms. Most metals' empty p shells aren't projected on, so their neighbours' counts and shares take in part of that weight.", "These states are calculated without spin–orbit coupling, which would split In 5p.", "The remaining notes are on the crystal's structure and ground state.", "r²SCAN can give a metal moments that are too large, or that the real one lacks, and can choose the wrong order."], "values": {"filled_shells": {"Ti 3d": {"electrons_per_atom": 2.9, "centre_eV": -1.28, "lower_mark_eV": -2.9, "upper_mark_eV": -0.3}, "Nb 4d": {"electrons_per_atom": 4.5, "centre_eV": -1.58, "lower_mark_eV": -2.9, "upper_mark_eV": -0.5}, "In 5s": {"electrons_per_atom": 1.2, "centre_eV": -6.21, "lower_mark_eV": -8.1, "upper_mark_eV": -2.7}, "In 5p": {"electrons_per_atom": 2.6, "centre_eV": -2.69, "lower_mark_eV": -5.7, "upper_mark_eV": -0.8}}, "states_at_the_fermi_level_per_eV_per_atom": 0.9, "mean_states_per_eV_per_atom_in_ranges_from_the_fermi_level": {"−1.5 to 0 eV": 1.24, "−0.3 to 0 eV": 0.81, "0 to 0.3 eV": 0.93, "0 to 1.5 eV": 0.94}, "shares_at_the_fermi_level_percent": {"Ti 3d": 69, "Nb 4d": 14, "In 5p": 6, "In 5s": 1, "the rest": 10}, "states_at_the_fermi_level_per_eV_per_atom_of_its_element": {"Ti 3d": 1.04, "Nb 4d": 0.63, "In 5s": 0.033, "In 5p": 0.25}}, "structure": {"cell": {"a": 4.637, "b": 17.081, "c": 4.643}, "sites": [["Ti", "4c", 0, 0.0536, 0.25], ["Ti", "4c", 0, 0.6609, 0.25], ["Ti", "4c", 0, 0.8396, 0.25], ["Nb", "4c", 0, 0.2413, 0.25], ["In", "4c", 0, 0.4424, 0.25]], "relaxed_in": "r²SCAN", "starting_structure": "a calculated one from the Alexandria database"}, "ground_state": {"method": "r²SCAN", "program": "our DFT code", "energy_above_hull_meV_per_atom": 57, "magnetic_order": "ferromagnetic"}, "notes_on_the_results": {"notes": ["Within 1.5 eV of the Fermi level the density of states, per eV and atom and averaged over about 0.1 eV, is highest (1.59) at −1.15 eV. It stays above half of that from −1.98 to −0.23 eV, which reaches beyond those 1.5 eV. Within 1.5 eV of the Fermi level it is lowest (0.77) at −0.20 eV."]}, "run_times": {"this_property": ["Our DFT code, r²SCAN single point with density of states (10 atoms, 8×8×8 k-mesh, 3,150-point k-mesh for the density of states, spin-polarised): 78 s on 16 vCPUs (AMD EPYC)."]}}